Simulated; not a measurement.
{"formula": "Na3Pu2SbSe6", "space_group": "C2/m", "property": "magnetic ground state among collinear orders", "method": {"name": "r²SCAN+rVV10", "program": "dft", "known_error": "On compounds of Ce, Yb and the actinides in our tests, it told rightly whether a magnet has a net moment or is an antiferromagnet in 29 of 41, and gave moments to 30 of 43 that have no magnetic order."}, "notes": ["The moments are spins alone, and a site's is that within a sphere whose radius is about 0.4 of its atom's shortest bond.", "A label such as Se1 counts that element's sites, in the structure's order.", "The values with spin–orbit coupling rest on a further run, with no atom moved and the spins started along c. All the others leave it out. A small change in an actinide's spin doesn't show that the coupling matters little.", "A partly filled 5f shell has several states in r²SCAN, and a calculation can end in one that is up to 0.1 eV per atom above the lowest, with another gap and another ranking of the magnetic orders.", "The moments on plutonium are the spins alone, without the orbital moment, which opposes the spin and is usually as large or larger. The real moments on plutonium, and their order, may be quite different, or they may vanish. With five 5f electrons plutonium's real moment is about 1 μB at most, and with six it is zero, so a larger spin here doesn't mean a larger real moment.", "r²SCAN puts the filled 5f levels of plutonium too high and the empty ones too low, so the real gap may be much wider than r²SCAN's."], "caution": "Some of these results are doubtful; see the notes after them.", "structure": {"cell": {"a": 7.308, "b": 12.57, "c": 7.236, "beta": 109.55}, "sites": [["Na", "2a", 0, 0, 0], ["Na", "4g", 0, 0.3362, 0], ["Pu", "4h", 0, 0.1673, 0.5], ["Sb", "2d", 0, 0.5, 0.5], ["Se", "4i", 0.2491, 0, 0.7332], ["Se", "8j", 0.2426, 0.3354, 0.7373]], "relaxed_in": "r²SCAN+rVV10", "starting_structure": "a calculated one from the Alexandria database"}, "values": {"magnetic_order": "ferromagnetic", "kind_of_order_is_decided_in_this_method": false, "net_moment_μB_per_formula_unit": 10.0, "magnetisation_T": 0.37, "site_moments_μB": {"Pu": 4.82, "Se1": -0.05, "Se2": -0.04}, "with_spin_orbit": {"sizes_of_spin_moments_μB": {"Pu": 4.65}, "net_spin_moment_μB_per_formula_unit": 9.72}, "without_it_on_the_same_k_points": {"sizes_of_spin_moments_μB": {"Pu": 4.82}, "net_spin_moment_μB_per_formula_unit": 10.0}, "list_of_orders": [{"order": "parallel spins", "energy_meV_per_magnetic_atom": 0}, {"order": "spins opposed in none of the Pu–Pu pairs at 4.20 Å and all at 7.24 Å", "energy_meV_per_magnetic_atom": 0.2}, {"order": "spins opposed in 1/3 of the Pu–Pu pairs at 4.20 Å and 1/4 at 7.24 Å", "energy_meV_per_magnetic_atom": 3.1}, {"order": "spins opposed in 1/3 of the Pu–Pu pairs at 4.20 Å and 3/4 at 7.24 Å", "energy_meV_per_magnetic_atom": 3.2}, {"order": "spins opposed in all of the Pu–Pu pairs at 4.20 Å and half at 7.24 Å", "energy_meV_per_magnetic_atom": 6.5}]}, "ground_state": {"method": "r²SCAN+rVV10", "program": "dft", "energy_above_hull_meV_per_atom": 8}, "notes_on_the_results": {"notes": ["A run with spin–orbit coupling can settle in several states, so it was started both afresh and from the saved density of a run without the coupling. The start from the density gives the values with the coupling, since it ended 5 meV per Pu atom below the fresh start, which had a gap of 0.53 eV. These starts can't rule out a still lower state. Each run that read the density was on the DFT code, and its time includes a repeat of the run that saved it.", "By their coarse meshes of k-points, the list's energies can be several meV off.", "The magnetic order is undecided, since the lowest states are too close to rank with confidence. The values are for one of them.", "This is the lowest state found from 12 collinear starts. The list's distances and energies, per Pu, are from rougher runs with fewer k-points, on the structure relaxed from parallel spins. In the rougher runs, an opposed order at +3.2 meV per Pu has a gap in r²SCAN+rVV10 that is 0.10 eV wider than parallel spins'. The list leaves out further states, from +6.5 up."]}}